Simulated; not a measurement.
{"formula": "La5SnGe2", "space_group": "I4/mcm", "property": "plasma frequency and Fermi velocity", "method": {"name": "r²SCAN", "program": "The DFT code and BoltzTraP2 26.3.1", "known_error": "In our tests on 28 metals, its plasma frequencies missed the measured ones by 13% in the median and were mostly too high, most of all in the magnets Fe and FeSn, at 1.7 and 2.6 times the measured."}, "notes": ["BoltzTraP2 interpolated the bands from 301 irreducible k-points. The sums over the Fermi surface are at 300 K, without spin–orbit coupling. The plasma frequency is Drude's, unscreened. All electrons are taken to have one mean free path λ, which isn't calculated. Correlations that make electrons heavier are left out.", "These are the figures of the magnetic order that is given, and can change much with that order.", "The remaining notes are on the crystal's structure and ground state.", "r²SCAN can give a metal moments that are too large, or that the real one lacks, and can choose the wrong order."], "structure": {"cell": {"a": 8.372, "c": 14.426}, "sites": [["La", "4c", 0, 0, 0], ["La", "16l", 0.1576, 0.6576, 0.1406], ["Sn", "4a", 0, 0, 0.25], ["Ge", "8h", 0.3523, 0.8523, 0]], "relaxed_in": "r²SCAN", "starting_structure": "a calculated one from the Alexandria database"}, "values": {"plasma_frequency_eV": 1.44, "rms_fermi_velocity_1e5_m_per_s": 1.77, "resistivity_times_mean_free_path_1e-16_ohm_m2": 45.9, "lowest_plasma_frequency_eV": 1.26, "highest_plasma_frequency_eV": 1.53, "resistivity_times_mean_free_path_along_best_axis_1e-16_ohm_m2": 42.5, "resistivity_times_mean_free_path_along_worst_axis_1e-16_ohm_m2": 54.8, "spin_polarisation_of_current_percent": 33}, "ground_state": {"method": "r²SCAN", "program": "dft", "energy_above_hull_meV_per_atom": 14, "magnetic_order": "ferromagnetic", "kind_of_order_is_decided_in_this_method": false}, "notes_on_the_results": {"notes": ["The plasma frequency is 1.53 eV in the ab plane and 1.26 along c, with a root mean square of 1.44.", "The resistivity times λ is 42.5 × 10⁻¹⁶ Ω m² in the ab plane and 54.8 along c, with a harmonic mean of 45.9.", "The mean plasma frequency is 1.18 eV for the majority spin and 0.83 eV for the minority spin, which add in squares. In these sums the two spins have 0.64 and 0.16 states per eV and atom, with root-mean-square velocities of 1.62 and 2.27 × 10⁵ m/s. With one relaxation time, the current's spin polarisation is 33%, in favour of the majority spin."]}, "run_times": {"this_property": ["r²SCAN single point with band energies, 7 runs (16 atoms, 200 k-points, spin-polarised): from 40 s (bands at 22 k-points) to 2.5 min (bands at 320 k-points) on 16 vCPUs (AMD EPYC), summing to 12 min.", "BoltzTraP2, band interpolation and Boltzmann transport, 4 runs (16 atoms, 20 bands): from 3 s (50 irreducible k-points) to 5 s (301 irreducible k-points) on 4 vCPUs (AMD EPYC), summing to 16 s.", "Together these used 3.3 vCPU-hours."]}}